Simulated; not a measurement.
{"formula": "BiSbO4", "space_group": "C2/c", "property": "the electronic and static permittivities, Born charges and optical vibrations at Γ", "method": {"name": "the dielectric response, starting from the crystal as relaxed in r²SCAN", "program": "our DFT code", "run_in": "r²SCAN", "as_run": ["Our DFT code calculated the response to a field and the vibrations at Γ by perturbation theory in r²SCAN, for the relaxed crystal. The k-mesh may be coarse for the vibrations. It wasn't refined further, since a small error in their forces would change the static permittivity by under 4%."], "by_quantity": ["birefringence: r²SCAN, of the electrons alone, at long wavelengths; in size", "refractive index: r²SCAN, of the electrons alone, at long wavelengths"], "in_general": "Perturbation theory gives the electronic permittivity and, except in most magnets, the Born charges. Where it can't take the ground state's functional, another stands in. Harmonic vibrations give the ions' part. Against measurements, r²SCAN's electronic permittivity was typically 5% off (HSE06's 2%), at worst 31% high or 66% low, and the top frequency 3%. Across 120 crystals, r²SCAN's static permittivity was typically 4% off below 20, and 21% above. Our DFT code gives the electrons' response and force constants. A repeat uses VASP. Our own scripts take slopes where runs give only forces or Berry phases, impose symmetry and sum rules, find the modes, and apply Gonze and Lee's formulas."}, "notes": ["Our DFT code calculated the response to a field and the vibrations at Γ by perturbation theory in r²SCAN, for the relaxed crystal. The k-mesh may be coarse for the vibrations. It wasn't refined further, since a small error in their forces would change the static permittivity by under 4%."], "values": {"electronic_permittivity": 4.95, "static_permittivity": 19.8, "refractive_index": 2.225, "birefringence": 0.112, "lowest_optical_vibration_at_Γ_in_cm⁻¹": 59, "highest_vibration_at_Γ_without_the_longitudinal_shift_in_cm⁻¹": 774, "highest_vibration_at_Γ_with_the_longitudinal_shift_in_cm⁻¹": 774}, "structure": {"cell": {"a": 12.056, "b": 4.917, "c": 5.507, "beta": 104.96}, "sites": [["Bi", "4e", 0, 0.2379, 0.25], ["Sb", "4c", 0.25, 0.25, 0], ["O", "8f", 0.0963, 0.0921, 0.9614], ["O", "8f", 0.1879, 0.4599, 0.6828]], "relaxed_in": "r²SCAN", "starting_structure": "a measured one from the Crystallography Open Database"}, "notes_on_the_results": {"notes": ["Electronic permittivity ε∞, with the ions held: 4.73 along b, and from 4.89 to 5.23 in the plane of a and c, with a mean of 4.95. Well below the gap and above the vibrations, the mean gives a refractive index of 2.225, and the birefringence is 0.112.", "Born charges in e, as means over directions: Bi +4.42 (principal values +4.05, +4.23 and +4.97), Sb +5.30 (principal values +4.61, +5.52 and +5.77), O1 −2.49 (principal values −3.39, −2.79 and −1.28), O2 −2.37 (principal values −3.16, −2.22 and −1.73).", "Static permittivity, with the ions free and the cell held: 14.6 along b, and from 19.6 to 25.4 in the plane of a and c, with a mean of 19.8. Of the 14.9 that the ions add to the mean, 3.70 comes from the vibration at 155 cm⁻¹ (kinetic energy 42% O, 37% Bi and 21% Sb), 2.48 from that at 78 cm⁻¹ (44% Bi, 39% Sb and 17% O) and 2.17 from that at 257 cm⁻¹ (78% O and 22% Sb). The polar vibrations' mean frequency, weighted by what each adds and taken over inverse squares, is 147 cm⁻¹.", "Optical vibrations at Γ, without the longitudinal shift, run from 59 to 774 cm⁻¹, and number 33. The lowest one's kinetic energy is 99% Bi, and the highest one's 100% O. With the field that a long polar wave brings, the polar vibrations reach 750 cm⁻¹ at most, so the highest frequency is still the 774 of one that isn't polar."]}, "run_times": {"this_calculation": ["Our DFT code, r²SCAN DFPT Γ-point phonons, permittivity and Born charges with their ground state (12 atoms, 60 k-points, 60-point k-mesh for the density and further k-points of its own for the field's response): 15 s on 16 vCPUs (AMD EPYC)."]}}